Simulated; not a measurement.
{"formula": "Sr3Cu2Sc2O5S2", "space_group": "I4/mmm", "property": "relaxed structure and ground state", "method": {"name": "r²SCAN+rVV10", "program": "dft", "in_general": "The crystal is relaxed with density functional theory in a plane-wave PAW code, using r²SCAN+rVV10, with spin. That is r²SCAN, a meta-GGA functional, with the nonlocal rVV10 term for dispersion forces. DFT starts from a learned potential's guess (PET-MAD or PET-OMat) where that lies near the starting structure, and from the starting structure too where the guess goes far. A few collinear magnetic orders are tried wherever a moment survives, and the relaxation keeps the starting symmetry unless such an order lowers it. All this is at 0 K, for perfectly ordered crystals, without zero-point energy, spin–orbit coupling or a Hubbard U."}, "values": {"volume_Å3_per_atom": 15.14, "density_g_per_cm3": 4.89, "formation_energy_eV_per_atom": -2.701, "cohesive_energy_eV_per_atom": 5.77, "band_gap_eV": 2.32, "least_direct_gap_eV": 2.32, "magnetic_order": "none"}, "structure": {"cell": {"a": 4.058, "c": 25.732}, "sites": [["Sr", "2a", 0, 0, 0], ["Sr", "4e", 0, 0, 0.1449], ["Cu", "4d", 0, 0.5, 0.25], ["Sc", "4e", 0, 0, 0.4233], ["O", "2b", 0, 0, 0.5], ["O", "8g", 0, 0.5, 0.0867], ["S", "4e", 0, 0, 0.301]], "relaxed_in": "r²SCAN+rVV10", "starting_structure": "a measured one from the Crystallography Open Database", "before_relaxation": {"space_group": "I4/mmm", "cell": {"a": 4.076, "c": 25.985}, "sites": [["Sr", "2a", 0, 0, 0], ["Sr", "4e", 0, 0, 0.1431], ["Cu", "4d", 0, 0.5, 0.25], ["Sc", "4e", 0, 0, 0.427], ["O", "2b", 0, 0, 0.5], ["O", "8g", 0, 0.5, 0.087], ["S", "4e", 0, 0, 0.305]]}}, "measured": ["Measured at an unlisted temperature: a = 4.076 Å and c = 25.985 Å (Otzschi et al., Journal of Low Temperature Physics 117, 729, 1999; COD 1521707). The relaxed volume is 1.9% smaller. In the measured cell, the relaxed fractional coordinates put every atom within 0.11 Å of its measured place."], "notes_on_the_results": {"notes": ["Relaxed Sr₃Cu₂Sc₂O₅S₂: space group I4/mmm, 14 atoms in the primitive cell, 15.14 Å³ per atom, 4.89 g/cm³", "Neighbours: Sr1 has 12 O (4 at 2.87 and 8 at 3.02 Å) [SrO₁₂ cuboctahedron]. Sr2 has 4 O at 2.52 Å and 4 S at 3.19 Å. Cu has 4 S at 2.42 Å and 4 Cu at 2.87 Å [CuS₄ tetrahedron, angles 107 to 114°]. Sc has 5 O (1 at 1.97 and 4 at 2.05 Å) and 1 S at 3.15 Å. O1 has 2 Sc at 1.97 Å (180° apart) and 4 Sr at 2.87 Å. O2 has 2 Sc at 2.05 Å (166° apart) and 4 Sr (2 at 2.52 and 2 at 3.02 Å). S has 4 Cu at 2.42 Å, 1 Sc at 3.15 Å and 4 Sr at 3.19 Å. The shortest Sr–Sc distance is 3.36 Å, Sr–Cu 3.38 Å, Sr–Sr 3.73 Å and Sc–Sc 3.95 Å.", "Formation energy: −2.701 eV per atom, from fcc Sr (space group Fm-3m, ferromagnetic in r²SCAN+rVV10, unlike the real metal; the moments lower it by about 8 meV per atom), fcc Cu (space group Fm-3m), hcp Sc (space group P6_3/mmc, ferromagnetic in r²SCAN+rVV10, unlike the real metal; the moments lower it by about 40 meV per atom), O₂ molecules and orthorhombic S₈ (space group Fddd).", "Magnetism: no moments survive from a start with parallel spins.", "Band gap (r²SCAN+rVV10): 2.32 eV, direct, at Γ."]}, "run_times": {"this_calculation": ["r²SCAN+rVV10 single point, 2 runs (14 atoms): 7 s (243 k-points) and 11 s (49 k-points, spin-polarised) on 4 vCPUs.", "r²SCAN+rVV10 relaxation (14 atoms, 49 k-points, 6 steps): 13 s on 4 vCPUs (Intel Xeon).", "r²SCAN+rVV10 single point with band energies, 2 runs (14 atoms, 49 k-points): 8 s (bands at 44 k-points) and 8 s (bands at 3 k-points) on 4 vCPUs.", "Together these used 3.1 vCPU-minutes."]}}